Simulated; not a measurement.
{"formula": "Lu2O3", "space_group": "Ia-3", "property": "relaxed structure and ground state", "method": {"name": "RPBE", "program": "dft", "in_general": "The crystal is relaxed with density functional theory in a plane-wave PAW code, using RPBE, a GGA functional, with spin. DFT starts from a learned potential's guess (PET-MAD or PET-OMat) where that lies near the starting structure, and from the starting structure too where the guess goes far. A few collinear magnetic orders are tried wherever a moment survives, and the relaxation keeps the starting symmetry unless such an order lowers it. All this is at 0 K, for perfectly ordered crystals, without zero-point energy, spin–orbit coupling, a Hubbard U or long-range dispersion forces."}, "structure": {"cell": {"a": 10.54}, "sites": [["Lu", "8a", 0, 0, 0], ["Lu", "24d", 0.2832, 0, 0.25], ["O", "48e", 0.0974, 0.1416, 0.63]], "relaxed_in": "RPBE", "starting_structure": "a published one from the Crystallography Open Database, whose coordinates are uncertain", "before_relaxation": {"space_group": "Ia-3", "cell": {"a": 10.396}, "sites": [["Lu", "8a", 0, 0, 0], ["Lu", "24d", 0.28, 0, 0.25], ["O", "48e", 0.105, 0.135, 0.63]]}}, "values": {"volume_Å3_per_atom": 14.63, "density_g_per_cm3": 9.03, "formation_energy_eV_per_atom": -3.348, "band_gap_eV": 3.66, "least_direct_gap_eV": 3.66, "magnetic_order": "none"}, "measured": ["Measured at an unlisted temperature: a = 10.396 Å (Bommer, Zeitschrift für anorganische und allgemeine Chemie 241, 273, 1939; COD 1537844). Cells that old were often given in kX units, and so may be 0.2% too short. The relaxed volume is 4.2% larger. Only the cell is compared, since that entry's coordinates are uncertain."], "notes_on_the_results": {"notes": ["Relaxed Lu₂O₃: space group Ia-3, 40 atoms in the primitive cell, 14.63 Å³ per atom, 9.03 g/cm³", "Neighbours: Lu1 has 6 O at 2.27 Å [LuO₆ octahedron, angles 80 to 100°]. Lu2 has 6 O (2 at 2.23, 2 at 2.26 and 2 at 2.33 Å). O has 4 Lu at 2.23 to 2.33 Å. The shortest Lu–Lu distance is 3.49 Å.", "Formation energy: −3.348 eV per atom, from hcp Lu (space group P6_3/mmc) and O₂ molecules.", "Magnetism: no moments survive from a start with parallel spins.", "Band gap (RPBE): 3.66 eV, direct, at Γ."]}, "run_times": {"this_calculation": ["The learned potential PET-MAD, first guess at the structure, which DFT may not use (40 atoms): 10 s on 4 vCPUs (Intel Xeon).", "RPBE single point, 2 runs (40 atoms): 17 s (4×4×4 k-mesh) and 18 s (3×3×3 k-mesh, spin-polarised) on 4 vCPUs (AMD EPYC).", "RPBE relaxation (40 atoms, 3×3×3 k-mesh, 6 steps): 19 s on 16 vCPUs (AMD EPYC).", "RPBE single point with band energies (40 atoms, 3×3×3 k-mesh, bands at 25 k-points): 38 s on 16 vCPUs (AMD EPYC).", "RPBE single point with band energies (40 atoms, 3×3×3 k-mesh, bands at 2 k-points): 16 s on 4 vCPUs (AMD EPYC).", "Together these used 19 vCPU-minutes."]}}